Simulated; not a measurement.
{"formula": "Cr5Si3", "space_group": "I4/mcm", "property": "relaxed structure and ground state", "method": {"name": "LDA", "program": "dft", "in_general": "The crystal is relaxed with density functional theory in a plane-wave PAW code, using LDA, the local density approximation, with spin. DFT starts from a learned potential's guess (PET-MAD or PET-OMat) where that lies near the starting structure, and from the starting structure too where the guess goes far. A few collinear magnetic orders are tried wherever a moment survives, and the relaxation keeps the starting symmetry unless such an order lowers it. All this is at 0 K, for perfectly ordered crystals, without zero-point energy, spin–orbit coupling, a Hubbard U or long-range dispersion forces.", "caveats": ["Its PAW files were made for PBE, and in tests two programs' LDA formation energies typically differed by 0.01 eV per atom, and by 0.02 in oxides."]}, "values": {"volume_Å3_per_atom": 11.15, "density_g_per_cm3": 6.41, "formation_energy_eV_per_atom": -0.362, "band_gap_eV": 0.0, "magnetic_order": "none"}, "structure": {"cell": {"a": 8.913, "c": 4.491}, "sites": [["Cr", "4b", 0, 0.5, 0.25], ["Cr", "16k", 0.0758, 0.2286, 0], ["Si", "4a", 0, 0, 0.25], ["Si", "8h", 0.1679, 0.6679, 0]], "relaxed_in": "LDA", "starting_structure": "a measured one from the Crystallography Open Database", "before_relaxation": {"space_group": "I4/mcm", "cell": {"a": 9.17, "c": 4.636}, "sites": [["Cr", "4b", 0, 0.5, 0.25], ["Cr", "16k", 0.075, 0.224, 0], ["Si", "4a", 0, 0, 0.25], ["Si", "8h", 0.165, 0.665, 0]]}}, "measured": ["Measured at an unlisted temperature: a = 9.170 Å and c = 4.636 Å (Dauben et al., Journal of Physical Chemistry 60, 443, 1956; COD 1527284). The relaxed volume is 8.5% smaller. In the measured cell, the relaxed fractional coordinates put every atom within 0.05 Å of its measured place."], "notes_on_the_results": {"notes": ["Relaxed Cr₅Si₃: space group I4/mcm, 16 atoms in the primitive cell, 11.15 Å³ per atom, 6.41 g/cm³", "Neighbours: Cr1 has 10 Cr (2 at 2.25 and 8 at 2.75 Å) and 4 Si at 2.40 Å. Cr2 has 6 Si at 2.35 to 2.56 Å and 9 Cr at 2.46 to 3.04 Å. Si1 has 2 Si at 2.25 Å and 8 Cr at 2.42 Å. Si2 has 10 Cr at 2.35 to 2.56 Å.", "Formation energy: −0.362 eV per atom, from bcc Cr (space group Im-3m) and Si (space group Fd-3m).", "Magnetism: no moments. No lower state came from starting with parallel or opposed spins.", "Band gap (LDA): none, so it is a metal. The density of states at the Fermi level, averaged over about 0.1 eV, is 0.82 per eV per atom."]}, "run_times": {"this_calculation": ["LDA single point, 25 runs: from 7 s (16 atoms, 180 k-points, light settings) to 47 s (32 atoms, 90 k-points, spin-polarised, light settings) on 4 vCPUs (AMD EPYC), summing to 10 min.", "LDA single point, 2 runs (32 atoms, 90 k-points, spin-polarised, light settings): 11 to 15 s each on 16 vCPUs.", "LDA relaxation (16 atoms, 320 k-points, 6 steps): 7 s on 16 vCPUs (AMD EPYC).", "LDA single point with band energies (16 atoms, 320 k-points, bands at 140 k-points): 7 s on 16 vCPUs (AMD EPYC).", "Together these used 51 vCPU-minutes."]}}